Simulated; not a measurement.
{"formula": "Mg2NiTa2O8", "space_group": "C2/c", "property": "Bader charges", "method": {"name": "r²SCAN+U (U = 2.4 eV on Ni), with Bader's analysis of the density", "program": "our DFT code", "known_error": "In our tests on over 100 crystals, our DFT code's and VASP's mean charges of an element differed by 0.01 e in the median, and by about 0.3 e at most, in perchlorates, where our DFT code's match a calculation with all the electrons."}, "notes": ["Sites are numbered by element in the order of the structure's list, and are given only where an element's atoms differ by 0.05 e or more.", "A Bader charge is not an oxidation state: in a salt it's usually smaller, and in an alloy it also counts how the atoms share the space.", "Our own script averages the atoms' charges, and gives any maximum of the density on a bond between two like atoms of a non-metal or metalloid to those atoms.", "The values leave out spin–orbit coupling.", "The remaining notes are on the crystal's structure and ground state.", "In our tests on oxides of divalent Mn or Ni, the gap in r²SCAN with a U was mostly too narrow, by up to 1.8 eV.", "r²SCAN+U can choose the wrong magnetic order, or give one to a crystal that really has none."], "caution": "The crystal's structure or ground state is in some doubt; see the notes after the results.", "structure": {"cell": {"a": 18.773, "b": 5.912, "c": 5.131, "beta": 89.84}, "sites": [["Mg", "8f", 0.228, 0.1425, 0.2459], ["Ni", "4e", 0, 0.1424, 0.25], ["Ta", "8f", 0.1144, 0.3335, 0.7451], ["O", "8f", 0.0582, 0.1216, 0.5859], ["O", "8f", 0.0694, 0.3875, 0.0832], ["O", "8f", 0.1858, 0.3974, 0.4563], ["O", "8f", 0.1906, 0.1453, 0.8827]], "relaxed_in": "r²SCAN+U (U = 2.4 eV on Ni)", "starting_structure": "a calculated one from the Materials Project"}, "values": {"mean_charges_e": {"Mg": 1.75, "Ni": 1.41, "Ta": 2.98, "O": -1.36}, "charges_of_unlike_sites_e": {"O1": -1.19, "O2": -1.26, "O3": -1.49, "O4": -1.5}, "mean_basin_volumes_Å3": {"Mg": 4.7, "Ni": 8.9, "Ta": 9.3, "O": 13.2}}, "ground_state": {"method": "r²SCAN+U", "program": "our DFT code", "energy_above_hull_meV_per_atom": 28, "magnetic_order": "ferromagnetic", "kind_of_order_is_decided_in_this_method": false}, "notes_on_the_results": {"notes": ["The remaining notes are on the crystal's structure and ground state.", "The magnetic order is undecided, since the lowest states are too close to rank with confidence."]}, "run_times": {"this_property": ["Our DFT code, r²SCAN+U single point with Bader charges (26 atoms, 128 k-points, spin-polarised): 59 s on 16 vCPUs (AMD EPYC)."]}}